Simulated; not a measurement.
{"formula": "LaGeBO5", "space_group": "P3_1", "property": "Seebeck coefficient against doping and temperature", "of": {"carriers": "holes"}, "method": {"name": "Boltzmann equation at a constant relaxation time, on HSE06's bands with spin–orbit coupling, as our own script fitted them to its levels and r²SCAN's", "program": "The DFT code and BoltzTraP2 26.3.1"}, "notes": ["BoltzTraP2 interpolated the bands from 284 k-points that symmetry leaves distinct, and misses further points near the edges by about 2 meV.", "Each mass is that of one parabolic band with as many holes and the same conductivity or Seebeck coefficient.", "While one sign of carrier conducts, the coefficient depends on how the relaxation time changes with energy, and not on its length. The second set of values has scattering in proportion to the density of states, which in doped crystals missed measurements by more, nearly always falling short, and sometimes had the wrong sign.", "The highest power factor is sought among the dopings of 10¹⁷ to 10²¹ per cm³ that give the coefficient the carriers' own sign, and leave the Fermi level within 0.5 eV of the gap.", "Doping only moves the Fermi level in the static crystal's bands, which is crude at 10²¹ per cm³. Phonon drag and polarons are left out, and whether the crystal can be so doped or so heated isn't calculated.", "The remaining notes are on the crystal's structure and ground state.", "The gap in r²SCAN is typically 20 to 30% too narrow, by our tests."], "caution": "Some of these results are doubtful; see the notes after them.", "structure": {"cell": {"a": 7.016, "c": 6.866}, "sites": [["La", "3a", 0.0017, 0.412, 0], ["Ge", "3a", 0.4207, 0.006, 0.167], ["B", "3a", 0.0144, 0.8992, 0.9736], ["O", "3a", 0.0137, 0.0571, 0.11], ["O", "3a", 0.1394, 0.6126, 0.6728], ["O", "3a", 0.1549, 0.3479, 0.3452], ["O", "3a", 0.3266, 0.1419, 0.3257], ["O", "3a", 0.5478, 0.3897, 0.6564]], "relaxed_in": "r²SCAN", "starting_structure": "a measured one from the Crystallography Open Database"}, "values": {"net_doping_per_cm3": [1e+18, 1e+19, 1e+20, 1e+21], "seebeck_coefficient_microvolt_per_K": {"300 K": [720, 522, 322, 110], "600 K": [747, 548, 349, 140], "900 K": [760, 562, 363, 155]}, "seebeck_coefficient_with_scattering_by_density_of_states_microvolt_per_K": {"300 K": [755, 556, 357, 142], "600 K": [775, 577, 377, 165], "900 K": [781, 582, 382, 172]}, "seebeck_coefficient_by_axis_microvolt_per_K": {"a": {"300 K": [700, 502, 304, 120], "600 K": [792, 596, 399, 216], "900 K": [928, 731, 535, 353]}, "c": {"300 K": [720, 522, 322, 110], "600 K": [747, 548, 349, 140], "900 K": [759, 561, 361, 153]}}, "conductivity_over_relaxation_time_1e18_per_ohm_m_s": {"300 K": [0.011, 0.11, 1.1, 10], "600 K": [0.0099, 0.099, 0.99, 9.5], "900 K": [0.0091, 0.091, 0.91, 8.6]}, "conductivity_over_relaxation_time_by_axis_1e18_per_ohm_m_s": {"a": {"300 K": [7.4e-05, 0.00074, 0.0073, 0.061], "600 K": [7.4e-05, 0.00074, 0.0074, 0.078], "900 K": [0.00011, 0.0011, 0.011, 0.13]}, "c": {"300 K": [0.032, 0.32, 3.2, 31], "600 K": [0.03, 0.3, 3.0, 28], "900 K": [0.027, 0.27, 2.7, 26]}}, "fermi_level_below_the_valence_band_top_eV": {"300 K": [-0.17, -0.11, -0.05, 0.03], "600 K": [-0.37, -0.25, -0.13, 0.02], "900 K": [-0.58, -0.4, -0.22, -0.01]}, "conductivity_mass_in_electron_masses": {"300 K": [2.6, 2.6, 2.6, 2.7], "600 K": [2.8, 2.8, 2.8, 3.0], "900 K": [3.1, 3.1, 3.1, 3.3]}, "seebeck_mass_in_electron_masses": {"300 K": [5.8, 5.8, 5.6, 4.0], "600 K": [3.6, 3.6, 3.5, 2.8], "900 K": [2.6, 2.6, 2.6, 2.1]}, "highest_power_factor_over_relaxation_time_1e10_W_per_m_K2_s": {"300 K": 17, "600 K": 21, "900 K": 22}, "doping_at_that_power_factor_per_cm3": {"300 K": 4e+20, "600 K": 6e+20, "900 K": 7e+20}, "seebeck_coefficient_at_that_power_factor_microvolt_per_K": {"300 K": 188, "600 K": 191, "900 K": 195}, "gap_of_these_bands_eV": 6.09}, "ground_state": {"method": "r²SCAN", "program": "dft", "energy_above_hull_meV_per_atom": 0, "magnetic_order": "none"}, "notes_on_the_results": {"notes": ["The bands are r²SCAN's, corrected by a fit to HSE06's own levels at 60 k-points. Near the edges the fit misses a point that is left out of it by about 19 meV, on average.", "The bands have a gap of 6.09 eV, against a gap of 4.87 eV in r²SCAN with spin–orbit coupling. HSE06 places f bands only roughly, so these results would be unreliable if the narrow f bands of La lay near a band edge, which this calculation doesn't tell.", "Within 0.3 eV of their top, the valence bands have maxima at M (one valley). Near the conduction band's bottom the fit misses one of HSE06's own levels by 55 meV. Valleys with a barrier of under 15 meV between them count as one.", "The values without an axis are for grains of all orientations side by side. It can conduct under 5% as well in the plane of a and b as it does at best, so the coefficient there is of little use."], "on_the_method": {"known_error": "In our only tests with gaps over 1 eV in r²SCAN, on three oxides and TiCoSb, whose gaps reach 2.2 eV, it fell short of all 14 measured coefficients, typically by a third."}}, "run_times": {"this_property": ["r²SCAN+SOC single point with band energies, 9 runs (24 atoms, 4×4×4 k-mesh): from 31 s (bands at 11 k-points) to 3.2 min (bands at 39 k-points) on 16 vCPUs (AMD EPYC), summing to 11 min.", "Gaussian-process model of a hybrid's correction to the bands, 5 runs: 1 to 4 s each on 4 vCPUs (AMD EPYC), summing to 11 s.", "HSE06+SOC single point with band energies, 8 runs (24 atoms, 18 k-points, light settings): from 2.5 min (bands at 6 k-points) to 4.3 min (bands at 9 k-points) on 32 vCPUs (AMD EPYC), summing to 25 min.", "BoltzTraP2, band interpolation and Boltzmann transport (24 atoms, 30 bands, 284 irreducible k-points): 18 s on 4 vCPUs (AMD EPYC).", "BoltzTraP2, band interpolation and search for valleys (24 atoms, 30 bands, 284 irreducible k-points): 6 s on 4 vCPUs (AMD EPYC).", "Together these used 16 vCPU-hours."]}}